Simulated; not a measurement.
{"formula": "ScTiRuO6", "space_group": "P-31c", "property": "electric field gradients and quadrupole couplings", "method": {"name": "r²SCAN", "program": "dft", "known_error": "In our tests on 74 crystals, none a known magnet or with a U, 83 quadrupole couplings lay typically 10% from the measured ones, but small ones can be far off, and in four salts with nearly degenerate d orbitals Fe's Mössbauer splittings were mostly 1.6 to 3 times too large."}, "notes": ["The gradients are for atoms at rest. Vzz is the tensor's principal value of largest size. A coupling is the size of eQVzz/h, for the isotope's tabulated quadrupole moment Q (Stone, IAEA, INDC(NDS)-0833, 2021).", "The gradients are those of the magnetic state, whose order, uneven filling of the orbitals or slight distortion can give a site a gradient or an asymmetry that the structure's symmetry forbids. Where it makes a site's atoms differ, the largest is given. An NQR line leaves out the hyperfine field of that order, which would split it.", "The remaining notes are on the crystal's structure and ground state.", "A non-collinear magnetic order, of which none was calculated, may be lower.", "r²SCAN can choose the wrong magnetic order, or give one to a crystal that really has none."], "caution": "The crystal's structure or ground state is in some doubt; see the notes after the results.", "values": {"sites": {"Sc": {"Vzz_1e21_V_per_m2": -0.5, "asymmetry": 0.09, "Vzz_axis": "along c", "isotope": "45Sc", "quadrupole_coupling_size_MHz": 2.67, "highest_NQR_line_MHz": 0.572}, "Ti": {"Vzz_1e21_V_per_m2": 1.19, "asymmetry": 0.04, "isotope": "49Ti", "quadrupole_coupling_size_MHz": 7.12, "highest_NQR_line_MHz": 1.53}, "Ru": {"Vzz_1e21_V_per_m2": 0.31, "asymmetry": 0.47, "isotope": "101Ru", "quadrupole_coupling_size_MHz": 3.5, "highest_NQR_line_MHz": 1.01}, "O": {"Vzz_1e21_V_per_m2": 5.72, "asymmetry": 0.43, "isotope": "17O", "quadrupole_coupling_size_MHz": 3.54, "highest_NQR_line_MHz": 1.03}}}, "structure": {"cell": {"a": 5.022, "c": 9.134}, "sites": [["Sc", "2b", 0, 0, 0], ["Ti", "2c", "1/3", "2/3", 0.25], ["Ru", "2d", "2/3", "1/3", 0.25], ["O", "12i", -0.0013, 0.3467, 0.1343]], "relaxed_in": "r²SCAN", "starting_structure": "a calculated one from the Alexandria database"}, "ground_state": {"method": "r²SCAN", "program": "dft", "energy_above_hull_meV_per_atom": 13, "magnetic_order": "antiferromagnetic"}, "notes_on_the_results": {"notes": ["The remaining notes are on the crystal's structure and ground state.", "Without a U, the gap in r²SCAN of a compound with moments on an open d shell can be several times too narrow.", "The ground state leaves out spin–orbit coupling, which is strong on Ru, and can change or remove the moments, and with them the order and any gap."]}, "run_times": {"this_property": ["r²SCAN single point with electric field gradients (72 atoms, 64 k-points, spin-polarised): 2.6 min on 16 vCPUs (AMD EPYC)."]}}